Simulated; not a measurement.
{"formula": "Ga2CrS4", "space_group": "P-1", "property": "phonon spectrum", "method": {"name": "harmonic phonons by finite displacements in r²SCAN+rVV10", "program": "The DFT code for the forces and phonopy 4.13 for the interpolation, with our own scripts for the force constants and sums", "known_error": "In our tests of r²SCAN on magnetic insulators, mostly with a U, the highest optical frequency at Γ, without any longitudinal shift, was typically 1% from the measured one and at worst 35% (17 crystals), and the entropy, which lacks the spins' part, up to 22% too low (4)."}, "notes": ["Those differ slightly, which adds to the error of any difference between the runs, and can by itself fail a check.", "The force constants are from frozen waves at 8 distinct wavevectors, on a superlattice that is at least 7 Å across. One 10.5 Å across wasn't run, since it might have passed our limits on one calculation's memory, time or number of runs. The softest waves were calculated again with more k-points.", "The band gap in r²SCAN+rVV10 is too small for Born charges, so the LO–TO splitting is left out near Γ, and the top of each band of modes may be too low. So may the highest frequency, and any gap between the bands may be too wide or not be real.", "The sums over the modes are given whether or not the crystal survives to each temperature, and leave out anharmonicity, thermal expansion and the spins' part.", "An instability between the calculated wavevectors could be missed, as could a weak one to a uniform strain.", "The Debye temperature is that of a Debye spectrum with the same mean frequency, and can lie far from the usual one, which rests on the sound waves.", "A negative frequency is an imaginary one.", "Wavevectors q are in the reciprocal axes of the conventional cell.", "The remaining notes are on the crystal's structure and ground state.", "The crystal's structure is within 0.1 Å of space group C2/m.", "r²SCAN+rVV10 can choose the wrong magnetic order, or give one to a crystal that really has none."], "caution": "Some of these results are doubtful; see the notes after them.", "structure": {"cell": {"a": 3.61, "b": 3.656, "c": 12.233, "alpha": 93.98, "beta": 90.06, "gamma": 119.01}, "sites": [["Ga", "2i", 0.3655, 0.73, 0.7122], ["Cr", "1a", 0, 0, 0], ["S", "2i", 0.3135, 0.6326, 0.3703], ["S", "2i", 0.3378, 0.6689, 0.8912]], "relaxed_in": "r²SCAN+rVV10", "starting_structure": "a calculated one from the Materials Project"}, "values": {"has_imaginary_modes": false, "highest_frequency_cm-1": 415, "optical_frequencies_at_gamma_cm-1": [41, 41, 46, 71, 110, 180, 182, 226, 242, 279, 280, 286, 291, 311, 313, 318, 403, 415], "frequencies_at_zone_boundary_cm-1": {"q = (0, 0, 1/2)": [19, 19, 31, 36, 40, 47, 72, 101, 179, 184, 226, 247, 278, 281, 287, 290, 305, 318, 320, 412, 413], "q = (0, 1/2, 0)": [67, 77, 96, 106, 118, 122, 154, 163, 190, 233, 242, 278, 284, 292, 296, 297, 323, 326, 330, 391, 404], "q = (0, 1/2, 1/2)": [69, 79, 98, 105, 115, 122, 158, 160, 190, 233, 242, 278, 284, 292, 292, 300, 323, 326, 330, 392, 404], "q = (1/2, 1/2, 0)": [77, 96, 97, 106, 119, 135, 154, 163, 181, 196, 265, 272, 281, 286, 297, 298, 307, 338, 343, 379, 394], "q = (1/2, 1/2, 1/2)": [78, 96, 97, 108, 117, 134, 157, 161, 181, 196, 266, 274, 283, 285, 291, 302, 306, 338, 343, 379, 394], "q = (1/2, 0, 1/2)": [89, 97, 100, 106, 116, 135, 157, 161, 193, 195, 264, 277, 281, 283, 292, 303, 307, 335, 340, 378, 395], "q = (1/2, 0, 0)": [90, 96, 100, 104, 119, 136, 154, 163, 194, 195, 262, 275, 279, 284, 299, 299, 308, 335, 339, 378, 395]}, "dispersion_cm-1": {"(ζ, 0, 0)": {"ζ = 0": [0, 0, 0, 41, 41, 46, 71, 110, 180, 182, 226, 242, 279, 280, 286, 291, 311, 313, 318, 403, 415], "ζ = 1/8*": [-17, 31, 47, 58, 65, 85, 93, 120, 176, 191, 220, 254, 281, 281, 294, 297, 303, 310, 321, 398, 412], "ζ = 1/4*": [32, 63, 72, 81, 88, 122, 138, 153, 173, 206, 220, 272, 281, 283, 291, 297, 314, 317, 320, 388, 406], "ζ = 3/8*": [71, 88, 91, 95, 109, 131, 158, 166, 184, 204, 244, 277, 278, 285, 293, 301, 309, 331, 333, 380, 398], "ζ = 1/2": [90, 96, 100, 104, 119, 136, 154, 163, 194, 195, 262, 275, 279, 284, 299, 299, 308, 335, 339, 378, 395]}, "(0, ζ, 0)": {"ζ = 0": [0, 0, 0, 41, 41, 46, 71, 110, 180, 182, 226, 242, 279, 280, 286, 291, 311, 313, 318, 403, 415], "ζ = 1/8*": [-10, 33, 52, 56, 77, 78, 83, 117, 166, 200, 228, 244, 284, 287, 288, 292, 307, 313, 320, 401, 413], "ζ = 1/4*": [32, 57, 74, 76, 91, 117, 133, 148, 164, 220, 230, 252, 287, 290, 294, 297, 308, 315, 324, 396, 409], "ζ = 3/8*": [58, 72, 91, 97, 104, 120, 155, 168, 180, 232, 235, 267, 286, 292, 293, 297, 319, 323, 328, 393, 406], "ζ = 1/2": [67, 77, 96, 106, 118, 122, 154, 163, 190, 233, 242, 278, 284, 292, 296, 297, 323, 326, 330, 391, 404]}, "(0, 0, ζ)": {"ζ = 0": [0, 0, 0, 41, 41, 46, 71, 110, 180, 182, 226, 242, 279, 280, 286, 291, 311, 313, 318, 403, 415], "ζ = 1/8*": [6, 6, 13, 38, 43, 45, 71, 109, 179, 183, 226, 243, 279, 280, 286, 291, 309, 315, 319, 404, 415], "ζ = 1/4*": [12, 12, 24, 35, 43, 45, 71, 106, 179, 184, 226, 245, 279, 281, 287, 290, 307, 318, 319, 406, 415], "ζ = 3/8*": [17, 17, 32, 33, 41, 47, 72, 103, 179, 184, 226, 247, 278, 281, 287, 290, 305, 318, 319, 409, 414], "ζ = 1/2": [19, 19, 31, 36, 40, 47, 72, 101, 179, 184, 226, 247, 278, 281, 287, 290, 305, 318, 320, 412, 413]}}, "density_of_states": {"bin_width_cm-1": 25, "percent_of_modes": [0, 2, 5, 9, 9, 6, 8, 3, 4, 5, 3, 18, 12, 5, 0, 7, 3]}, "mean_frequency_cm-1": 222, "mean_frequency_by_element_cm-1": {"Ga": 176, "Cr": 178, "S": 256}, "debye_temperature_of_the_mean_frequency_K": 426, "widest_gap_cm-1": 34, "branch_groups": [{"branches": 19, "range_cm-1": [0, 343], "kinetic_energy_percent": {"S": 55, "Ga": 29, "Cr": 16}}, {"branches": 2, "range_cm-1": [377, 415], "kinetic_energy_percent": {"S": 75, "Ga": 23}}], "zero_point_energy_meV_per_atom": 41.3, "vibrational_free_energy_meV_per_atom": {"50 K": 41, "100 K": 38, "200 K": 23, "298 K": -2, "600 K": -119, "1000 K": -334}, "vibrational_entropy_J_per_K_mol_atoms": {"50 K": 2.8, "100 K": 8.7, "200 K": 20.0, "298 K": 28.4, "600 K": 44.9, "1000 K": 57.4}, "isochoric_heat_capacity_J_per_K_mol_atoms": {"50 K": 5.3, "100 K": 12.3, "200 K": 19.8, "298 K": 22.3, "600 K": 24.2, "1000 K": 24.7}, "isochoric_specific_heat_at_298_K_J_per_g_K": 0.489, "mean_on_site_force_constant_N_per_m": {"Ga": 171, "Cr": 122, "S": 141}, "rms_displacement_along_one_axis_at_298_K_Å": null, "rms_displacement_along_one_axis_at_0_K_Å": null, "rms_displacement_by_axis_at_298_K_Å": null}, "ground_state": {"method": "r²SCAN+rVV10", "program": "dft", "energy_above_hull_meV_per_atom": 62, "magnetic_order": "antiferromagnetic", "kind_of_order_is_decided_in_this_method": false}, "notes_on_the_results": {"notes": ["With so small a gap the electrons are smeared by 0.15 eV, as a metal's are, which can put some of them across it.", "No mode is imaginary at the wavevectors that were calculated. Between them the interpolation dips to 19i cm⁻¹ in a few modes, which is probably its own error.", "The zone's boundary is listed only where a wave doubles the cell. The softest mode there has 41% of its kinetic energy on S, 40% on Ga and 19% on Cr, and moves the atoms mostly along a.", "The displacements are unsettled and may be far off, and the sums at 50 to 200 K are less sure than the rest, since they rest on the longest waves, which the interpolation makes too soft.", "The forces are those of its calculated antiferromagnetic order at 0 K.", "The dispersion's lines are in the reciprocal axes of the conventional cell, and run from Γ up to the wave that doubles the primitive cell. A point with * is interpolated, which is least sure for the lowest branches, and can make a real mode imaginary. On a superlattice under 10 Å across, a low mode with * can be off by half or more, as one was in our test of HfVGe. Here the interpolation may well make the lowest modes too soft. Without the LO–TO splitting, its longitudinal modes may be too low at ζ = 0, and any interpolated point is less sure.", "The remaining notes are on the crystal's structure and ground state.", "The crystal's relaxation began in space group P-3m1 with 7 atoms in the primitive cell, and didn't keep that symmetry.", "Learned potentials relaxed some other structures of this formula and put them higher, and DFT didn't calculate them, so one may still be lower.", "The magnetic order is undecided, since the states that were compared may fill their orbitals differently.", "Calculated moments can open a gap as narrow as this crystal's in one that is really a metal, as r²SCAN's do in TaSe₂, though a real gap may also be wider."]}, "run_times": {"this_property": ["r²SCAN+rVV10 single point, 110 runs (spin-polarised): from 33 s (14 atoms, 336 k-points) to 5.8 min (28 atoms, 168 k-points) on 16 vCPUs, summing to 3.8 h.", "r²SCAN+rVV10 single point, 12 runs (28 atoms, 432 k-points, spin-polarised): 16 to 22 min each on 16 vCPUs (AMD EPYC), summing to 3.5 h.", "phonopy, phonon spectrum and thermal properties from given force constants (7 atoms): 2 s on 4 vCPUs (AMD EPYC).", "phonopy, phonon density of states from given force constants (7 atoms): 2 s on 4 vCPUs (AMD EPYC).", "phonopy, phonon dispersion from given force constants (7 atoms): 2 s on 4 vCPUs (AMD EPYC).", "Together these used 117 vCPU-hours."]}}